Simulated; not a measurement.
{"formula": "Sr3PdGe3", "space_group": "C2/m", "property": "Bader charges", "method": {"name": "r²SCAN, with Bader's analysis of the density", "program": "our DFT code", "known_error": "In our tests on over 100 crystals, our DFT code's and VASP's mean charges of an element differed by 0.01 e in the median, and by about 0.3 e at most, in perchlorates, where our DFT code's match a calculation with all the electrons."}, "notes": ["Sites are numbered by element in the order of the structure's list, and are given only where an element's atoms differ by 0.05 e or more.", "A Bader charge is not an oxidation state: in a salt it's usually smaller, and in an alloy it also counts how the atoms share the space.", "Our own script averages the atoms' charges, and gives any maximum of the density on a bond between two like atoms of a non-metal or metalloid to those atoms.", "Electrons between the atoms, as in an electride, count as an atom's unless the density has a maximum there."], "structure": {"cell": {"a": 11.434, "b": 4.567, "c": 15.165, "beta": 109.56}, "sites": [["Sr", "4i", 0.0438, 0, 0.2746], ["Sr", "4i", 0.1717, 0, 0.5773], ["Sr", "4i", 0.3111, 0, 0.8932], ["Pd", "4i", 0.4104, 0, 0.1261], ["Ge", "4i", 0.0579, 0, 0.9461], ["Ge", "4i", 0.341, 0, 0.2733], ["Ge", "4i", 0.4661, 0, 0.5745]], "relaxed_in": "r²SCAN", "starting_structure": "a calculated one from the Alexandria database"}, "values": {"mean_charges_e": {"Sr": 1.35, "Pd": -0.9, "Ge": -1.05}, "charges_of_unlike_sites_e": {"Sr1": 1.33, "Sr2": 1.32, "Sr3": 1.41, "Ge1": -0.64, "Ge2": -1.25, "Ge3": -1.27}, "mean_basin_volumes_Å3": {"Sr": 20.6, "Pd": 27.6, "Ge": 32.3}}, "ground_state": {"method": "r²SCAN", "program": "our DFT code", "energy_above_hull_meV_per_atom": 20, "magnetic_order": "none"}, "run_times": {"this_property": ["Our DFT code, r²SCAN single point with Bader charges (14 atoms, 288 k-points): 26 s on 16 vCPUs (AMD EPYC)."]}}